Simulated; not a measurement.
{"formula": "MgSiO3", "space_group": "P2_1/c", "property": "a calculation that gave no result", "of": {"calculation": "full electron–phonon transport", "settings": {"carriers": "electrons"}}, "method": {"name": "An attempt at the Boltzmann equation with all phonons and electron–phonon matrix elements in PBEsol at the structure given", "program": "ABINIT 10.8.3, and our DFT code for HSE06's bands"}, "notes": ["The remaining notes are on the crystal's structure and ground state.", "The gap in r²SCAN is typically 20 to 30% too narrow, by our tests."], "structure": {"cell": {"a": 9.375, "b": 8.81, "c": 5.166, "beta": 103.28}, "sites": [["Mg", "4e", 0.2441, 0.0127, 0.4574], ["Mg", "4e", 0.2489, 0.6536, 0.4652], ["Si", "4e", 0.0536, 0.1629, 0.825], ["Si", "4e", 0.4567, 0.159, 0.2527], ["O", "4e", 0.1057, 0.193, 0.1542], ["O", "4e", 0.1239, 0.6604, 0.7474], ["O", "4e", 0.1344, 0.0176, 0.7447], ["O", "4e", 0.3665, 0.6604, 0.1797], ["O", "4e", 0.3769, 0.5009, 0.6979], ["O", "4e", 0.3938, 0.2185, 0.5114]], "relaxed_in": "r²SCAN", "starting_structure": "a measured one from the Crystallography Open Database"}, "ground_state": {"method": "r²SCAN", "program": "our DFT code", "energy_above_hull_meV_per_atom": 0, "magnetic_order": "none"}, "notes_on_the_results": {"notes": ["It was stopped before it finished."]}, "run_times": {"this_calculation": ["ABINIT, PBEsol search for band valleys with its ground state (40 atoms): 3.4 h on 32 vCPUs (Intel Xeon).", "ABINIT, PBEsol DFPT electron–phonon coupling with its ground state and iterative Boltzmann mobilities, unfinished (40 atoms, 12-point q-mesh): 8.6 min on 60 vCPUs (AMD EPYC)."]}}